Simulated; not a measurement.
{"formula": "Cs2Er2HfTe6", "space_group": "C2/m", "property": "effective masses", "method": {"name": "r²SCAN+rVV10 without spin–orbit coupling or phonons, as the bare bands' conductivity masses, averaged over each edge's carriers at 300 K", "program": "Our DFT code and BoltzTraP2 26.3.1", "known_error": "We have no test with 4f electrons in the core, and in our tests against HSE06 with spin–orbit coupling, r²SCAN's mean masses were 8% off for the electrons of 12 semiconductors and 13% off for the holes of nine, which were mostly too light."}, "notes": ["A carrier's mass is the harmonic mean over directions.", "The distance to the next band is the least at one k-point, among the states within 0.1 eV of the edge.", "Spin–orbit coupling on its heavy atoms can change the masses markedly.", "Real 4f levels, which are left out, can lie within the gap, and then take the place of a band edge.", "Coordinates of k are in the reciprocal axes of the conventional cell.", "The remaining notes are on the crystal's structure and ground state.", "Er is calculated as trivalent, with its 4f electrons held in the core, so their moment and levels are left out. Its PAW file is pslibrary's, regenerated with an added f projector that was set by agreement with VASP.", "Without spin–orbit coupling, a narrow gap in r²SCAN+rVV10 of a compound of Sb, Te, Hg or Tl can be too wide as well as too narrow.", "With spin–orbit coupling a gap in r²SCAN+rVV10 is usually too narrow, so it needn't be nearer the real one than the gap without.", "The ground state's values with spin–orbit coupling are our DFT code's without it, plus the changes that VASP finds in r²SCAN, since our DFT code can't add it with our PAW files that hold 4f electrons in the core."], "caution": "The crystal's structure or ground state is in some doubt; see the notes after the results.", "structure": {"cell": {"a": 7.432, "b": 12.858, "c": 9.41, "beta": 106.06}, "sites": [["Cs", "4g", 0, 0.1709, 0], ["Er", "4h", 0, 0.332, 0.5], ["Hf", "2c", 0, 0, 0.5], ["Te", "4i", 0.2566, 0, 0.3142], ["Te", "8j", 0.2272, 0.1581, 0.6879]], "relaxed_in": "r²SCAN+rVV10", "starting_structure": "a calculated one from the Alexandria database"}, "values": {"electron_mass_mₑ": 0.56, "electron_masses_by_direction_mₑ": {"along b": 0.31, "at 2° from the normal to the bc plane": 0.67, "at 2° from c": 1.6}, "electron_density_of_states_mass_mₑ": 0.95, "effective_density_of_conduction_states_at_300_K_per_cm3": 2.3e+19, "conduction_bottom_at": "zone-boundary point k = (0, 1, 0)", "distance_to_the_next_conduction_band_eV": 0.24, "hole_mass_mₑ": 0.45, "hole_masses_by_direction_mₑ": {"along b": 0.31, "along a": 0.31, "normal to the ab plane": 11}, "hole_density_of_states_mass_mₑ": 1.2, "effective_density_of_valence_states_at_300_K_per_cm3": 3.2e+19, "valence_top_at": "Γ", "distance_to_the_next_valence_band_eV": 0.0}, "ground_state": {"method": "r²SCAN+rVV10", "program": "our DFT code", "energy_above_hull_meV_per_atom": 8, "magnetic_order_without_4f_moments": "none"}, "notes_on_the_results": {"notes": ["The remaining notes are on the crystal's structure and ground state.", "The ground state's band edges weren't searched for again with spin–orbit coupling, so its gap with that may be too wide."]}, "run_times": {"this_property": ["Our DFT code, r²SCAN+rVV10 single point with band energies, 6 runs (11 atoms, 3×3×3 k-mesh): from 15 s (bands at 42 k-points) to 44 s (bands at 320 k-points) on 16 vCPUs (Intel Xeon), summing to 2.8 min.", "BoltzTraP2, band interpolation and Boltzmann transport (11 atoms, 5 bands, 798 irreducible k-points): 20 s on 4 vCPUs (Intel Xeon).", "Together these used 46 vCPU-minutes."]}}